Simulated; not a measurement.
{"formula": "CaNiO(AsO4)", "space_group": "P2_12_12_1", "property": "band gap", "method": {"name": "HSE06, without phonons or spin–orbit coupling", "program": "dft", "known_error": "In our tests on 44 magnetic insulators of 3d metals, HSE06 missed the measured gap, mostly an edge of absorption, by 0.7 eV on average, and was usually too wide."}, "notes": ["The least direct gap is taken within one spin.", "HSE06 can hold up moments and open a false gap in a compound that is really a metal, as many with one d electron or a mixed valence are.", "Coordinates of k are in the reciprocal axes of the conventional cell.", "The remaining notes are on the crystal's structure and ground state.", "r²SCAN+U can choose the wrong magnetic order, or give one to a crystal that really has none."], "values": {"band_gap_eV": 1.85, "gap_type": "between opposite spins", "valence_top_at": "Γ", "conduction_bottom_at": "zone-boundary point k = (0.5, 0, 0.5)", "least_direct_gap_eV": 2.2, "least_direct_gap_at": "zone-boundary point k = (0.5, 0, 0.5)", "sizes_of_the_largest_moments_within_atomic_spheres_μB": {"Ni": 0.99, "O": 0.14}}, "structure": {"cell": {"a": 5.77, "b": 7.459, "c": 8.757}, "sites": [["Ca", "4a", 0.0275, 0.1617, 0.1639], ["Ni", "4a", 0.2465, 0.2545, 0.5034], ["As", "4a", 0.0159, 0.5962, 0.7025], ["O", "4a", 0.0016, 0.1274, 0.4232], ["O", "4a", 0.0092, 0.9123, 0.9132], ["O", "4a", 0.0772, 0.7648, 0.5825], ["O", "4a", 0.2429, 0.1209, 0.7072], ["O", "4a", 0.2467, 0.4157, 0.317]], "relaxed_in": "r²SCAN+U (U = 2.4 eV on Ni)", "starting_structure": "a calculated one from the Alexandria database"}, "ground_state": {"method": "r²SCAN+U", "program": "dft", "energy_above_hull_meV_per_atom": 55, "band_gap_eV": 0.37, "magnetic_order": "ferromagnetic"}, "notes_on_the_results": {"notes": ["The valence top is in the minority spin, and the conduction bottom in the other."]}, "run_times": {"this_property": ["HSE06 single point with band energies (32 atoms, 24 k-points, bands at 5 k-points, spin-polarised): 2.3 min on 16 vCPUs (AMD EPYC)."]}}